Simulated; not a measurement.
{"formula": "AgCuBr4", "space_group": "C2/c", "property": "altermagnetism and spin splitting", "method": {"name": "r²SCAN+U+rVV10 (U = 3 eV on Cu)", "program": "dft", "known_error": "Its classing of a given order agreed with a second analysis for all 137 antiferromagnets in our tests, so it is as sure as the calculated order and structure."}, "notes": ["These values belong to the calculated collinear order, which may well not be the real one, and another order would have others.", "The remaining notes are on the crystal's structure and ground state.", "A non-collinear magnetic order, of which none was calculated, may be lower.", "In our tests on five chlorides and bromides, the gap in r²SCAN with a U was up to 1.5 eV too narrow.", "r²SCAN+U+rVV10 can choose the wrong magnetic order, or give one to a crystal that really has none.", "Where Cu is beyond divalent, the gap and the moments can be false: r²SCAN with a U gave both to LaCuO₃, whose films are paramagnetic metals (Wang et al., arXiv:2504.07369, 2025)."], "caution": "The crystal's structure or ground state is in some doubt; see the notes after the results.", "structure": {"cell": {"a": 7.21, "b": 14.214, "c": 7.278, "beta": 120.02}, "sites": [["Ag", "4e", 0, 0.1811, 0.25], ["Cu", "4e", 0, 0.6838, 0.25], ["Br", "8f", 0.238, 0.1935, 0.754], ["Br", "8f", 0.2308, 0.4378, 0.7489]], "relaxed_in": "r²SCAN+U+rVV10 (U = 3 eV on Cu)", "starting_structure": "a calculated one from the Alexandria database"}, "values": {"is_altermagnet": false, "largest_spin_moment_within_a_sphere_μB": 0.47}, "ground_state": {"method": "r²SCAN+U+rVV10", "program": "dft", "energy_above_hull_meV_per_atom": 12, "magnetic_order": "antiferromagnetic"}, "notes_on_the_results": {"notes": ["In the calculated order, spins are parallel out to 4.08 Å, and opposed in half of the Cu–Cu pairs at 6.37 Å and in all at 6.55 Å. The real crystal's pattern can be another.", "It isn't an altermagnet, since a translation takes one spin's atoms to the other's, which makes the two spins' bands the same at every k-point. None of the orders that were searched is one.", "The remaining notes are on the crystal's structure and ground state.", "In its magnetic order, a distortion strains the crystal by up to 0.8% and shifts atoms by up to 0.03 Å, which is averaged out in the structure that is given."]}}